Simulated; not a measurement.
{"formula": "Mg2Al4Si5O18", "space_group": "Cccm", "property": "point defect", "of": {"defect": "Si on Al's site", "site": ["Al", "8l", 0.1916, 0.0508, 0]}, "method": {"name": "r²SCAN supercell at one k-point, searched from several starting structures in PBEsol, corrected for its size, and set against HSE06's band edges", "program": "VASP 6.6.1, with our DFT code for the band edges and the permittivity, and pydefect 0.10.1 for the correction", "known_error": "This sort of defect wasn't checked systematically, but donors' levels deeper than 0.1 eV were 0.4 eV from measured ones on average, and anion vacancies' 0.6 eV; formation energies were 0.5 eV off for Schottky and Frenkel pairs, nearly all in halides, and a like calculation of neutral oxygen vacancies was 0.8 eV off."}, "notes": ["Only the nearest neighbours are listed, so longer bonds may be left out.", "The remaining notes are on the crystal's structure and ground state.", "The gap in r²SCAN is typically 20 to 30% too narrow, by our tests."], "caution": "Some of these results are doubtful; see the notes after them.", "structure": {"cell": {"a": 9.721, "b": 17.09, "c": 9.37}, "sites": [["Mg", "8h", 0, 0.1624, 0.25], ["Al", "8k", 0.25, 0.25, 0.25], ["Al", "8l", 0.1916, 0.0508, 0], ["Si", "4a", 0, 0, 0.25], ["Si", "8l", 0.0781, 0.3071, 0], ["Si", "8l", 0.2381, 0.6355, 0], ["O", "8l", 0.0797, 0.6648, 0], ["O", "8l", 0.1851, 0.3774, 0], ["O", "8l", 0.2499, 0.5435, 0], ["O", "16m", 0.0836, 0.0625, 0.1511], ["O", "16m", 0.1028, 0.2524, 0.1413], ["O", "16m", 0.189, 0.1737, 0.3584]], "relaxed_in": "r²SCAN", "starting_structure": "a calculated one from the Materials Project"}, "values": {"stable_charges": null, "transition_levels": null, "formation_energy_with_fermi_level_at_valence_band_top_eV": null, "formation_energy_with_fermi_level_in_mid_gap_eV": null}, "ground_state": {"method": "r²SCAN", "program": "our DFT code", "energy_above_hull_meV_per_atom": 0, "magnetic_order": "none"}, "notes_on_the_results": {"notes": ["Charges from +1 to −1 were calculated, in a supercell of 116 atoms whose images lie 9.7 Å apart. There, at one mean-value k-point, away from Γ, VASP relaxed 13 defect structures with PBEsol, and then, with r²SCAN, the best at each charge that the defect held. A relaxation stops, often at its first step in the second functional, once it is predicted to gain under 4 meV more in the first or 8 meV in the second, and that gain is counted. One that runs out of steps may have up to 50 meV left. The size correction (after Kumagai and Oba) uses a static permittivity of 4.4 to 5.0 by axis. Of two sites it is on the one that is lowest at a charge of +1, by 0.33 eV in PBEsol. Its other charges were started only there, and on another site its levels may differ.", "The band edges are HSE06's, by our DFT code, 6.7 eV apart. Aligned by the mean electrostatic potential, HSE06's valence-band top lies 0.87 eV below r²SCAN's, and its conduction-band bottom 0.23 eV above r²SCAN's, whose gap is 5.63 eV with the supercell's settings. Unless it is said below, a deep level stays put while those edges move, so its depth changes by that edge's shift.", "The defect's levels aren't settled, since at a charge of −1 a run didn't finish or didn't settle.", "The study goes on without counting those runs of the defect, so none of the numbers below is settled. As the Fermi level rises through the gap, the defect's charge goes from +1 to 0, then −1. (+1/0) lies 5.72 eV above the valence-band top and 1.01 eV below the conduction-band bottom: its electron traps itself on and around one Si (one with 4 O neighbours). That comes from the closed shell's own orbital, counted from the band edge, which avoids the self-interaction that spreads such a carrier. This level moves with that edge, so HSE06's shift is no part of its depth. (0/−1) isn't settled: it comes out 6.44 eV above the valence-band top and 0.28 eV below the conduction-band bottom, but would move towards the trapped electron's level by as much as that one is too deep. The crossing (+1/−1) doesn't depend on that, and lies 6.08 eV above the valence-band top. A missing state could only deepen the donor level.", "At a charge of +1, it has 4 O at 1.61 to 1.65 Å, where Al had 4 O at 1.71 to 1.77 Å. At a charge of −1, it has 3 O at 1.72 to 1.82 Å, where Al had 4 O at 1.71 to 1.77 Å (of which 1 O is now 3.31 Å away), and lies 1.5 Å off the site. At a charge of 0 the defect has the trapped electron. 38% of its orbital is on one Si, with 41% in all on two O nearby. The Si's 4 bonds to O, of 1.61 to 1.65 Å, lengthen by between 0.08 and 0.14 Å. At one O, the angle between its two bonds closes from 175° to 133°.", "Formation energy, not settled: −0.45 eV with the Fermi level in mid-gap (−3.81 eV at the valence-band top and 1.63 eV at the conduction-band bottom), under the conditions of growth that favour the defect most, with chemical potentials, counted from the elements at 0 K, of 0.00 eV for Si and −1.50 eV for Al, in equilibrium with elemental Si, solid SiO₂ from the Materials Project and solid MgSiO₃ from the Materials Project. Under the conditions that favour it least, it costs 1.74 eV more. Where the energy is below zero, the defect would form until it had moved the Fermi level.", "At a charge of 0 the defect can capture a hole from the valence-band top, which frees 5.72 eV. Its luminescence isn't settled, since its levels aren't, so these numbers are only for information. The atoms then move, by 4.6 amu^½ Å in mass-weighted distance, and give 3.11 eV to phonons, so the emission peaks at 2.60 eV. Of that relaxation, 0.28 eV is the correction for the cell's size, mostly for the ions' polarisation beyond it. The motion and its forces are only those within the cell. By the forces that set off that motion, the phonons' mean energy is 71 meV, and so the Huang–Rhys factor is 44. That makes the band 1.10 eV wide at half its height in the cold, and 1.18 eV at 300 K. The two states' parabolas cross 0.54 eV up, which is the classical barrier to capture without light. Any error in HSE06's gap passes into these energies.", "At a charge of −1 at least one starting structure didn't settle, or rearranged the whole cell, and is left out.", "The remaining notes are on the crystal's structure and ground state.", "Learned potentials relaxed some other structures of this formula and put them higher, and DFT didn't calculate them, so one may still be lower."]}, "run_times": {"this_property": ["Our DFT code, r²SCAN single point (58 atoms, 16 k-points): 33 s on 4 vCPUs (AMD EPYC).", "Our DFT code, HSE06 single point with band energies (58 atoms, 8 k-points, bands at 1 k-point): 2.2 min on 32 vCPUs (AMD EPYC).", "Our DFT code, r²SCAN single point with band energies (58 atoms, 3×3×3 k-mesh, bands at 4 k-points): 15 s on 16 vCPUs (AMD EPYC).", "Our DFT code, r²SCAN DFPT Γ-point phonons, permittivity and Born charges with their ground state (58 atoms, 16 k-points, further k-points of its own for the field's response): 4.8 min on 16 vCPUs (AMD EPYC).", "pydefect, finite-size charge corrections, 14 runs: 2 to 6 s each on 4 vCPUs, summing to 45 s.", "Its runs, timed or not, include those on the perfect crystal, and any on an element, but not those behind its hull of competing phases."]}}